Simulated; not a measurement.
{"formula": "Ti2NiP", "space_group": "P2_1/m", "property": "optical response and colour of a metal", "method": {"name": "r²SCAN", "program": "dft", "known_error": "In our tests on 21 metals, its reflectance near 633 nm missed the measured one by 4 percentage points in the median, but by 19 to 28 in copper, TiN and AuAl₂, and in an earlier test by 38 in VN."}, "notes": ["The spectrum is that of independent particles, without local fields or spin–orbit coupling. The free electrons' damping isn't calculated, but taken as 0.1 eV. The transitions between bands are smeared by 0.1 eV, and their lifetimes, which would smooth peaks and dips, are left out.", "A reflectance is a flat surface's at normal incidence, and the colour is that of its mirror reflection in daylight. They and ε are means over polarisations. The film is free-standing and has that mean ε, and the sunlight is AM1.5G. The sphere is far smaller than the wavelength, and a value for a range is a mean over photon energy. The dip is the lowest clear local minimum from 390 to 750 nm, and its place is only rough.", "The lowest plasmon is taken as the first energy at which ε₁ rises through zero with an ε₂ under 2, or under 5 if that zero is sharp. The strongest peak of energy loss can lie far higher. Over 8 eV ε₁ often grazes zero, so the plasmon can be many eV wide, and another zero could have counted. Its energy hasn't been tested against measurement."], "values": {"unscreened_plasma_energy_of_free_electrons_eV": 2.87, "least_unscreened_plasma_energy_over_polarisations_eV": 1.91, "polarisation_of_plasmon_and_onset": "in the direction in which the crystal conducts best", "lowest_plasmon_eV": 18.89, "interband_onset_eV": null, "reflectance_percent": {"450 nm": 50, "550 nm": 49, "633 nm": 48, "650 nm": 48}, "permittivity_at_633_nm": {"ε1": 5.4, "ε2": 18}, "dip_in_reflectance": {"wavelength_nm": 620, "reflectance_percent": 48}, "interband_ε2": {"0.5 eV": 66, "0.75 eV": 57, "1 eV": 32, "1.25 eV": 23, "1.5 eV": 22, "2 eV": 18, "3 eV": 18, "5 eV": 9.7}, "colour_CIELAB": {"L*": 75, "a*": -1, "b*": -1, "C*": 1}, "sunlight_absorbed_by_an_opaque_piece_percent": 45, "daylight_through_a_10_nm_film_percent": 23, "width_of_hyperbolic_range_eV": 0.0, "absorption_of_a_small_sphere_in_water_um2_per_um3": {"400 to 700 nm": 12, "700 to 1350 nm": 5.8}, "mean_interband_ε2_from_800_to_2500_nm": 38}, "structure": {"cell": {"a": 4.89, "b": 3.462, "c": 6.971, "beta": 109.75}, "sites": [["Ti", "2e", 0.2205, 0.25, 0.4261], ["Ti", "2e", 0.7172, 0.25, 0.9271], ["Ni", "2e", 0.6396, 0.25, 0.2973], ["P", "2e", 0.138, 0.25, 0.7915]], "relaxed_in": "r²SCAN", "starting_structure": "a calculated one from the Alexandria database"}, "ground_state": {"method": "r²SCAN", "program": "dft", "energy_above_hull_meV_per_atom": 38, "magnetic_order": "none"}, "notes_on_the_results": {"notes": ["The free electrons' plasma energy is 2.87 eV (3.9 along b, 2.4 at 34° from a and 1.9 at 14° from c). The plasmon is given for light polarised in the direction in which the crystal conducts best. That polarisation's ε₁ first rises through zero at 1.29 eV, but with an ε₂ of 24 that is too damped to count as a plasmon. The lowest zero that is sharp, or has little loss, is the plasmon at 18.89 eV.", "For light polarised in the direction in which the crystal conducts best, the ε₂ of the transitions between bands is already over 1 at 0.3 eV, the lowest energy that is looked at, so no onset is given. A clear window, in which it stays under 1 just above the plasmon, is looked for only where the plasmon lies under 5 eV.", "At 633 nm, depending on the polarisation, the reflectance runs from 47 to 50%, a contrast of 3 points.", "The absorption of a small sphere of it in water has no strong, clear peak between 0.5 and 5 eV, but rises to 51 μm² per μm³ by 5 eV. The sphere's plasmon needs ε₁ near −3.5 and a small ε₂.", "From 3.94 eV to 4.98 eV, ε₁ is negative for one polarisation and positive for another, and that is the widest of several such stretches. But to count as hyperbolic it has to be larger in size than ε₂ in both, and no such range is 0.05 eV wide. Within that stretch it comes nearest at 4.76 eV, where ε is −1.6 + 8.6i at 9° from a and 1.6 + 9.8i nearly perpendicular to the ab plane."]}, "run_times": {"this_property": ["r²SCAN single point with independent-particle optics (8 atoms, 560 k-points, 280-point k-mesh for the optics, 113 bands, k·p interpolation between the k-points): 82 s on 4 vCPUs (AMD EPYC)."]}}